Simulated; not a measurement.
{"formula": "BaYSe2F", "space_group": "P4/mmm", "property": "refractive index and optical absorption", "method": {"name": "r²SCAN+rVV10 by independent particles, moved to HSE06's gap, without excitons, local fields, phonons or spin–orbit coupling", "program": "dft", "known_error": "In our tests on 54 crystals with direct gaps over 1.2 eV, it missed the refractive index measured below the gap by 3% on average, while Abbe numbers were about a quarter too high, and absorption near the edge was often only half the measured."}, "notes": ["The onsets share the error of HSE06's gap. In our tests on 150 semiconductors to which it gave 1 to 4 eV, HSE06 missed the measured gap by 0.3 eV on average, and was up to about 1 eV too narrow in ionic ones.", "The remaining notes are on the crystal's structure and ground state.", "The gap in r²SCAN+rVV10 is typically 20 to 30% too narrow, by our tests."], "values": {"refractive_index_at_long_wavelengths": 2.24, "electronic_permittivity": 5.02, "refractive_index_at_589_nm": 2.38, "refractive_index_at_589_nm_by_polarisation": {"across c": 2.49, "along c": 2.14}, "birefringence_at_long_wavelengths": 0.263, "birefringence_at_589_nm": 0.351, "abbe_number": null, "onset_of_direct_absorption_at_1_per_μm_eV": 2.78, "onset_above_band_gap_eV": 0.41, "onset_of_direct_absorption_at_10_per_μm_eV": 3.45, "direct_absorption_at_589_nm_per_μm": 0, "efficiency_of_an_ideal_solar_cell_0.5_μm_thick_by_direct_absorption_percent": 6.2}, "structure": {"cell": {"a": 5.564, "c": 4.335}, "sites": [["Ba", "1a", 0, 0, 0], ["Y", "1d", 0.5, 0.5, 0.5], ["Se", "2e", 0, 0.5, 0.5], ["F", "1c", 0.5, 0.5, 0]], "relaxed_in": "r²SCAN+rVV10", "starting_structure": "a calculated one from the Alexandria database"}, "ground_state": {"method": "r²SCAN+rVV10", "program": "dft", "energy_above_hull_meV_per_atom": 53, "magnetic_order": "none"}, "notes_on_the_results": {"notes": ["Every transition is moved up by 0.48 eV, which makes the least direct gap 2.66 eV, as in HSE06. The band gap in HSE06 is 2.37 eV, and without phonons nothing is absorbed between the two.", "The transition across r²SCAN+rVV10's least direct gap, at Γ, is forbidden or nearly so: its Kane energy 2|p|²/m is under 0.01 eV. The first transition at that point whose mean Kane energy is 1 eV or more lies 0.10 eV higher.", "Some polarisation reaches 1 per μm at 2.77 eV, and at 3.50 eV all of them do, a spread of 0.73 eV. By axis, it is first reached at 2.77 eV across c and 3.50 eV along c.", "Up to 10 eV, the mean ε₂, smoothed by 0.1 eV, has a peak of 9.7 at 6.6 eV.", "The mean index rises by 0.1374 from 656 to 486 nm, for an Abbe number of 10.0, which doesn't count, since the crystal absorbs at or near those wavelengths.", "Sunlight (AM1.5G) offers 7.9 mA/cm² above the band gap of 2.37 eV, of which a film 500 nm thick on a mirror, with no reflection at its front, absorbs 3.3 by direct transitions. With only the radiative loss of a perfect absorber with that gap, a film's efficiency would be 6.2%."]}, "run_times": {"this_property": ["HSE06 single point (5 atoms, 64 k-points): 9 s on 16 vCPUs (AMD EPYC).", "r²SCAN+rVV10 single point with independent-particle optics (5 atoms, 175 k-points, 65 bands, k·p interpolation between the k-points): 27 s on 4 vCPUs (AMD EPYC).", "r²SCAN+rVV10 single point with independent-particle optics (5 atoms, 175 k-points, 1 k-point for the optics, 20 empty bands): 10 s on 4 vCPUs (AMD EPYC).", "Together these used 4.9 vCPU-minutes."]}}